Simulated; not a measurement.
{"formula": "C2H10CrN2O4", "space_group": "P2_12_12_1", "property": "magnetic ground state among collinear orders", "method": {"name": "r²SCAN+U+rVV10 (U = 1 eV on Cr)", "program": "dft", "known_error": "On oxides and halides with a U in our tests, it told rightly whether a magnet has a net moment or is an antiferromagnet in 158 of 184, missed measured ordered moments by 0.3 μB on average, and gave an order to 10 of 11 that really have none. Its competing phases and elements may have used any of our builds. Put on one zero, their energies agreed within 0.13 meV per atom in nine of ten, but about one magnetic run in fifty ended in another state."}, "notes": ["In our tests on oxides, the gap in r²SCAN with a U missed measured ones by 0.5 eV on average, and was about as often too wide as too narrow."], "structure": {"cell": {"a": 6.472, "b": 8.748, "c": 11.824}, "sites": [["N", "4a", 0.0334, 0.1495, 0.3088], ["N", "4a", 0.0505, 0.1145, 0.9106], ["H", "4a", 0.059, 0.661, 0.1197], ["H", "4a", 0.0361, 0.6187, 0.5152], ["H", "4a", 0.059, 0.6443, 0.2634], ["H", "4a", 0.0493, 0.6277, 0.6579], ["H", "4a", 0.0523, 0.9184, 0.3518], ["H", "4a", 0.0583, 0.8822, 0.8671], ["H", "4a", 0.1315, 0.2438, 0.2993], ["H", "4a", 0.1521, 0.2066, 0.9117], ["H", "4a", 0.2107, 0.9758, 0.2353], ["H", "4a", 0.2195, 0.9341, 0.9823], ["Cr", "4a", 0.1609, 0.5108, 0.8923], ["C", "4a", 0.1552, 0.0069, 0.3194], ["C", "4a", 0.1646, 0.9686, 0.8992], ["O", "4a", 0.0713, 0.9448, 0.6041], ["O", "4a", 0.1767, 0.639, 0.3937], ["O", "4a", 0.202, 0.6096, 0.775], ["O", "4a", 0.2092, 0.6179, 0.0016]], "relaxed_in": "r²SCAN+U+rVV10 (U = 1 eV on Cr)", "starting_structure": "a measured one from the Crystallography Open Database"}, "values": {"magnetic_order": "none", "kind_of_order_is_decided_in_this_method": true, "net_moment_μB_per_formula_unit": 0.0}, "ground_state": {"method": "r²SCAN+U+rVV10", "program": "dft", "energy_above_hull_meV_per_atom": 198}, "notes_on_the_results": {"notes": ["Its volume ends 5% smaller than in the measured structure from which it began. The calculation leaves out thermal and zero-point expansion.", "No moments survive from a start with parallel spins."]}}